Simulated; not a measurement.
{"material": "amorphous Si₇₁Sr₂₉ oxynitride with 59% N", "family": "silicate glasses and oxynitrides", "design": {"base": "Si", "second": "Sr", "second_percent": 29, "third": null, "third_percent": 0, "fourth": null, "fourth_percent": 0, "nitrogen": 59}, "nominal_atomic_percent": {"N": 33.57, "O": 23.33, "Si": 30.6, "Sr": 12.5}, "method": "One cell of this glass, which learned potentials quenched from the melt and DFT then relaxed. One cell's values scatter about the glass's. Springs kept the hot anions from pairing. So fast a quench leaves more disorder than a real glass has, and the composition may really crystallise or unmix. VASP then calculated the cells in r²SCAN+rVV10 at one k-point, without spin. A cell counts as relaxed if no force is over 0.15 eV/Å. A learned potential proposes how the ions follow a strain or a field, and directions in which it slides are pinned. That can leave one cell's modulus a fifth too high. The moduli are Voigt's averages, an upper bound. Neighbours are counted within 1.32 times the cation's usual distance to its three nearest anions, and their means are over the cations. The mean bond length averages each kind of bond's median. The formation energy is from the elements' crystals and molecules, whose runs had their own cutoff and k-meshes, with no correction. The electrons' responses are plain r²SCAN's. The spectrum is of independent electrons on a finer mesh, with the empty bands raised by HSE06's shift. Tauc's line is fitted where α is 30,000 to 200,000 per cm, and no gap is given where it ends well below the cells' lowest transitions. The index is at 633 nm, from ε∞ in a finite field, with that spectrum's dispersion.", "check_against_measurements": {"summary": "Against measurements on dense films and bulk glasses of oxides and oxynitrides, this method's mean error, and its root-mean-square error in a change, were: density 1% low and 5% (45 cases); Young's modulus 18% low and 21% (29 cases); index 1% high and 3% (34 cases); dielectric constant κ 3% low and 37% (76 cases); Tauc gap 13% low and 23% (31 cases, and 1 with no value). Over amorphous materials of all sorts, they were 1% high and 2% for 50 bond lengths, and 1% high and 13% for 53 coordination numbers. No formation energy or thermal conductivity was compared.", "properties": {"density": {"bar": "met", "least_change_taken_as_resolved": "12%"}, "Young's modulus": {"bar": "missed, with an error in a change of 21% (23% among films), against a bar of 11% and 64% for predicting no change", "least_change_taken_as_resolved": "26%"}, "refractive index": {"bar": "missed, with an error in a change of 4.1% among films, against a bar of 3.5% and 19% for predicting no change", "least_change_taken_as_resolved": "7%"}, "dielectric constant κ": {"bar": "missed, with an error in a change of 37% (45% among films), against a bar of 15% and 90% for predicting no change", "least_change_taken_as_resolved": "45%"}, "Tauc gap": {"bar": "missed, with an error in a change of 23%, against a bar of 9% and 39% for predicting no change", "least_change_taken_as_resolved": "26%"}, "mean bond length": {"bar": "missed, with an error in a change of 2.7% among films, against a bar of 2% and 22% for predicting no change", "least_change_taken_as_resolved": "4%"}, "mean coordination number": {"bar": "missed, with an error in a change of 13% (15% among films), against a bar of 10% and 69% for predicting no change", "least_change_taken_as_resolved": "17%"}}}, "atoms_in_the_cell": {"N": 34, "O": 24, "Si": 31, "Sr": 13}, "density_g_per_cm3": 3.586, "youngs_modulus_gpa": 137.938, "mean_coordination": 4.932, "mean_bond_length_angstrom": 2.128, "formation_energy_ev_per_atom": -1.991, "bulk_modulus_gpa": 94.311, "shear_modulus_gpa": 54.901, "failures": [], "structure_from_the_learned_potential": {"cubic_cell_side_angstrom": 11.004, "positions_angstrom": {"N": [[8.306, 3.245, 10.02], [9.287, 4.58, 7.321], [0.826, 8.595, 10.568], [8.464, 2.595, 4.034], [7.812, 6.944, 7.535], [1.987, 4.044, 10.044], [10.175, 6.796, 6.043], [10.124, 2.265, 7.942], [7.177, 10.319, 2.152], [4.134, 9.771, 6.198], [1.775, 8.043, 6.39], [1.665, 6.394, 8.96], [0.049, 1.702, 2.903], [0.721, 4.633, 2.892], [1.592, 10.996, 6.407], [8.098, 7.653, 2.676], [3.561, 3.378, 7.969], [2.295, 2.713, 1.402], [5.248, 3.991, 5.815], [9.072, 1.197, 0.894], [3.188, 9.969, 0.106], [4.31, 2.622, 10.543], [3.319, 5.765, 7.306], [0.385, 5.989, 0.407], [6.552, 1.982, 1.725], [5.733, 1.596, 8.281], [2.535, 6.772, 2.188], [0.273, 9.229, 4.615], [8.406, 4.048, 1.627], [9.959, 9.955, 2.306], [5.267, 7.094, 2.072], [3.048, 8.892, 8.362], [5.215, 9.958, 9.018], [9.989, 7.124, 9.018]], "O": [[10.043, 0.704, 5.264], [6.936, 0.033, 4.971], [10.759, 3.108, 0.411], [3.986, 4.926, 0.91], [4.71, 10.86, 3.466], [10.994, 7.315, 2.747], [1.108, 4.127, 7.267], [10.524, 4.546, 9.448], [7.669, 10.653, 8.088], [8.454, 8.843, 0.313], [6.087, 8.755, 4.071], [3.18, 0.725, 8.931], [2.315, 2.699, 4.091], [4.141, 5.272, 3.74], [6.52, 6.222, 4.422], [5.399, 7.649, 7.571], [6.379, 6.813, 10.012], [1.552, 9.461, 2.205], [6.802, 0.23, 10.612], [6.268, 3.962, 3.284], [10.74, 3.214, 5.268], [10.362, 9.492, 6.816], [0.592, 0.148, 0.523], [5.774, 5.098, 8.289]], "Si": [[4.002, 5.972, 2.259], [6.462, 6.618, 8.384], [2.513, 9.638, 6.726], [7.491, 3.032, 2.703], [8.471, 9.139, 1.924], [10.011, 2.048, 4.255], [0.978, 6.097, 2.083], [7.41, 0.723, 1.097], [4.714, 9.084, 7.617], [3.565, 10.23, 9.505], [2.26, 4.661, 8.374], [6.252, 10.408, 3.685], [10.615, 3.505, 6.876], [2.465, 7.203, 7.726], [1.363, 2.987, 2.771], [6.52, 7.374, 3.206], [3.125, 3.558, 0.268], [4.291, 2.137, 8.944], [0.451, 4.427, 10.736], [0.381, 7.096, 9.929], [9.381, 6.355, 7.55], [5.594, 4.828, 4.439], [0.162, 8.942, 2.967], [1.525, 9.731, 0.541], [4.619, 4.561, 7.246], [6.443, 0.234, 8.959], [0.103, 10.591, 5.74], [9.34, 3.576, 8.783], [10.441, 0.559, 1.72], [9.076, 2.952, 0.509], [0.087, 8.143, 5.973]], "Sr": [[7.585, 1.879, 6.433], [9.574, 9.6, 9.32], [9.286, 5.394, 3.977], [0.959, 1.637, 9.505], [3.242, 7.178, 10.773], [8.663, 6.359, 0.237], [7.808, 8.927, 6.073], [3.776, 1.449, 5.56], [6.206, 4.111, 10.878], [3.504, 8.74, 3.771], [2.031, 4.878, 5.042], [4.152, 1.111, 1.559], [6.034, 8.86, 0.231]]}}, "structure_relaxed_by_dft": {"cubic_cell_side_angstrom": 10.994, "positions_angstrom": {"N": [[8.273, 3.186, 9.986], [9.279, 4.578, 7.326], [0.837, 8.593, 10.558], [8.457, 2.632, 4.041], [7.807, 6.948, 7.544], [1.968, 4.026, 10.007], [10.16, 6.791, 6.035], [10.138, 2.273, 7.94], [7.164, 10.308, 2.158], [4.145, 9.78, 6.193], [1.793, 8.028, 6.349], [1.681, 6.393, 8.933], [0.043, 1.698, 2.902], [0.693, 4.622, 2.882], [1.597, 10.991, 6.368], [8.09, 7.638, 2.697], [3.554, 3.367, 7.944], [2.279, 2.726, 1.388], [5.292, 3.954, 5.804], [9.058, 1.176, 0.885], [3.202, 9.946, 0.127], [4.303, 2.624, 10.522], [3.322, 5.744, 7.263], [0.426, 5.988, 0.399], [6.544, 1.983, 1.75], [5.72, 1.583, 8.259], [2.529, 6.76, 2.219], [0.229, 9.225, 4.616], [8.424, 4.033, 1.599], [9.95, 9.939, 2.296], [5.253, 7.091, 2.096], [3.034, 8.888, 8.351], [5.212, 9.941, 9.023], [9.998, 7.139, 8.994]], "O": [[10.018, 0.718, 5.266], [6.948, 0.042, 4.97], [10.751, 3.071, 0.384], [3.97, 4.925, 0.906], [4.705, 10.866, 3.469], [10.972, 7.303, 2.741], [1.093, 4.161, 7.25], [10.438, 4.585, 9.505], [7.658, 10.634, 8.085], [8.433, 8.818, 0.321], [6.079, 8.76, 4.077], [3.172, 0.716, 8.925], [2.322, 2.698, 4.077], [4.137, 5.254, 3.751], [6.492, 6.241, 4.461], [5.39, 7.644, 7.557], [6.35, 6.803, 10.007], [1.558, 9.44, 2.221], [6.765, 0.233, 10.616], [6.302, 4.039, 3.237], [10.741, 3.226, 5.257], [10.366, 9.491, 6.834], [0.612, 0.151, 0.547], [5.763, 5.094, 8.272]], "Si": [[3.994, 5.959, 2.269], [6.447, 6.613, 8.374], [2.52, 9.639, 6.701], [7.499, 3.05, 2.694], [8.457, 9.121, 1.933], [10.001, 2.061, 4.253], [0.978, 6.089, 2.083], [7.392, 0.719, 1.106], [4.707, 9.084, 7.613], [3.564, 10.212, 9.508], [2.265, 4.656, 8.353], [6.251, 10.408, 3.682], [10.606, 3.509, 6.868], [2.475, 7.19, 7.691], [1.356, 2.982, 2.762], [6.509, 7.373, 3.226], [3.11, 3.555, 0.245], [4.283, 2.131, 8.924], [0.452, 4.414, 10.733], [0.402, 7.094, 9.904], [9.375, 6.355, 7.544], [5.6, 4.825, 4.437], [0.154, 8.928, 2.971], [1.537, 9.718, 0.558], [4.621, 4.538, 7.218], [6.428, 0.23, 8.958], [0.094, 10.589, 5.731], [9.328, 3.566, 8.781], [10.428, 0.553, 1.723], [9.067, 2.922, 0.479], [0.092, 8.136, 5.97]], "Sr": [[7.586, 1.877, 6.445], [9.551, 9.595, 9.327], [9.28, 5.39, 3.952], [0.96, 1.613, 9.511], [3.246, 7.162, 10.764], [8.679, 6.352, 0.22], [7.809, 8.926, 6.068], [3.805, 1.432, 5.541], [6.207, 4.098, 10.892], [3.505, 8.725, 3.778], [2.025, 4.872, 5.028], [4.127, 1.116, 1.564], [6.015, 8.841, 0.244]]}}, "run_times": ["melt and quench on the learned potential PET-MAD-S 1.6 (with VASP's single points, to correct its pressure), 6 runs (100 to 102 atoms): 6,196 to 7,216 s each on 4 vCPUs (AMD EPYC).", "r²SCAN+rVV10 relaxation in VASP, 6 runs (100 to 102 atoms): 306 to 831 s each on 16 vCPUs (AMD EPYC, Intel Xeon).", "r²SCAN response to a field in VASP, 4 runs (100 to 102 atoms): 547 to 1,784 s each on 16 vCPUs (AMD EPYC, Intel Xeon).", "r²SCAN+rVV10 force constants in VASP, 4 runs (100 to 102 atoms): 424 to 631 s each on 16 vCPUs (AMD EPYC, Intel Xeon).", "r²SCAN+rVV10 elastic constants in VASP, 6 runs (100 to 102 atoms): 463 to 987 s each on 16 vCPUs (AMD EPYC).", "HSE06 levels in VASP, 4 runs (100 to 102 atoms): 143 to 281 s each on 16 vCPUs (AMD EPYC, Intel Xeon).", "r²SCAN optical spectrum in VASP, 4 runs (100 to 102 atoms): 493 to 1,038 s each on 16 vCPUs (AMD EPYC)."]}